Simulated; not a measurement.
{"formula": "HfNiRhGa", "space_group": "F-43m", "property": "plasma frequency and Fermi velocity", "method": {"name": "r²SCAN", "program": "The DFT code and BoltzTraP2 26.3.1", "known_error": "In our tests on 28 metals, its plasma frequencies missed the measured ones by 13% in the median and were mostly too high, most of all in the magnets Fe and FeSn, at 1.7 and 2.6 times the measured."}, "notes": ["BoltzTraP2 interpolated the bands from 512 irreducible k-points. The sums over the Fermi surface are at 300 K, without spin–orbit coupling, averaged over magnetic domains. The plasma frequency is Drude's, unscreened. All electrons are taken to have one mean free path λ, which isn't calculated. Correlations that make electrons heavier are left out.", "These are the figures of the magnetic order that is given, and can change much with that order."], "caution": "The crystal's structure or ground state is in some doubt; see the notes after the results.", "structure": {"cell": {"a": 6.165}, "sites": [["Hf", "4a", 0, 0, 0], ["Ni", "4c", 0.25, 0.25, 0.25], ["Rh", "4d", 0.75, 0.75, 0.75], ["Ga", "4b", 0.5, 0.5, 0.5]], "relaxed_in": "r²SCAN", "starting_structure": "a calculated one from the Open Quantum Materials Database"}, "values": {"plasma_frequency_eV": 2.47, "rms_fermi_velocity_1e5_m_per_s": 2.98, "resistivity_times_mean_free_path_1e-16_ohm_m2": 26.3}, "ground_state": {"method": "r²SCAN", "program": "dft", "energy_above_hull_meV_per_atom": 91, "magnetic_order": "antiferromagnetic"}, "notes_on_the_results": {"notes": ["On their own k-mesh, these sums have 0.38 states per eV and atom at the Fermi level.", "The remaining notes are on the crystal's structure and ground state.", "DFT often gives a metal weak moments that the real one lacks, so this one's may not be real."]}, "run_times": {"this_property": ["r²SCAN single point with band energies, 5 runs (8 atoms, 2,048 k-points, spin-polarised): from 26 s (bands at 88 k-points) to 50 s (bands at 512 k-points) on 16 vCPUs (AMD EPYC), summing to 3.6 min.", "BoltzTraP2, band interpolation and Boltzmann transport, 3 runs (8 atoms, 10 bands): from 5 s (88 irreducible k-points) to 8 s (512 irreducible k-points) on 4 vCPUs (AMD EPYC), summing to 18 s.", "Together these used 59 vCPU-minutes."]}}